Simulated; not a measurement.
{"material": "amorphous Hf₄₈Al₂₈Si₂₄ oxide", "nominal_atomic_percent": {"Al": 9.79, "Hf": 16.78, "O": 65.03, "Si": 8.39}, "how_its_cells_were_made": "The learned potential PET-MAD-S 1.6 cooled 6 melts of about 102 atoms (starting temperature 4000 to 4500 K) at 88 to 99 K/ps, with its pressure corrected to DFT's, to 45% of their starting temperature, and then to 300 K in a few ps. VASP, in r²SCAN+rVV10 without spin, then relaxed each glass's atoms and volume at 0 K. Springs kept the hot anions from pairing. So fast a quench leaves more disorder than a real glass has, and the composition may really crystallise or unmix.", "cell": "Number 1 of 6. One cell's values scatter about the glass's.", "atoms_in_the_cell": {"Al": 10, "Hf": 17, "O": 65, "Si": 8}, "structure": {"method": "A learned potential's quench, last relaxed in r²SCAN+rVV10 by our DFT code.", "cubic_cell_side_angstrom": 10.677, "positions_angstrom": {"Al": [[4.69, 9.78, 3.79], [8.79, 1.88, 4.67], [6.4, 9.06, 6.41], [1.1, 3.94, 7.98], [2.59, 1.69, 6.95], [4.69, 5.48, 3.81], [6.43, 3.34, 5.3], [2.49, 5.07, 6.2], [3.91, 7.47, 9.02], [4.96, 0.63, 6.51]], "Hf": [[8.09, 7.09, 4.87], [8.25, 10.22, 10.28], [1.41, 7.58, 4.11], [7.78, 1.25, 7.58], [7.77, 3.1, 10.28], [8.55, 4.64, 7.4], [3.63, 7.46, 1.75], [7.35, 5.89, 2.3], [0.9, 9.13, 0.41], [0.75, 7.24, 7.92], [10.43, 1.13, 2.26], [10.3, 4.49, 4.72], [8.8, 6.73, 10.03], [3.1, 2.59, 3.86], [3.51, 10.27, 9.55], [5.5, 5.44, 10.46], [9.89, 9.78, 5.28]], "O": [[9.97, 2.81, 3.72], [1.01, 1.01, 7.18], [7.22, 3.92, 1.64], [4.94, 3.76, 4.29], [0.11, 7.7, 9.89], [4.92, 9.7, 5.59], [4.85, 8.91, 9.19], [9.33, 0.31, 3.77], [8.02, 8.95, 5.7], [1.44, 1.34, 3.7], [5.2, 8.5, 2.43], [8.55, 2.92, 8.4], [2.45, 8.12, 8.38], [6.42, 10.42, 7.47], [7.74, 7.91, 2.9], [3.74, 0.67, 7.84], [5.83, 1.72, 1.68], [8.44, 1.75, 1.43], [6.43, 10.21, 3.59], [0.07, 9.2, 7.22], [3.83, 6.59, 10.57], [1.46, 6.63, 5.82], [1.27, 7.48, 1.78], [7.24, 1.21, 9.65], [6.47, 4.72, 6.63], [5.14, 5.72, 1.91], [1.94, 4.06, 4.74], [9.76, 5.92, 8.46], [3.2, 6.39, 3.43], [1.31, 10.34, 9.42], [8.22, 8.46, 9.4], [3.64, 0.45, 3.29], [0.99, 3.19, 9.48], [6.17, 1.97, 6.42], [8.29, 3.39, 5.68], [9.47, 6.45, 1.3], [7.07, 9.68, 1.03], [1.02, 5.06, 0.76], [0.51, 5.76, 3.32], [2.57, 3.41, 7.16], [7.0, 6.63, 0.43], [7.36, 4.98, 9.32], [10.03, 7.97, 4.39], [4.94, 6.12, 8.4], [6.33, 6.13, 4.12], [1.23, 9.69, 4.73], [2.97, 8.87, 3.42], [10.53, 3.97, 6.74], [3.65, 1.55, 5.55], [4.15, 5.75, 5.89], [9.91, 10.31, 0.7], [5.31, 3.44, 10.51], [9.48, 0.28, 8.65], [7.21, 2.29, 3.86], [0.68, 2.48, 1.23], [8.7, 5.38, 3.66], [9.21, 5.99, 6.01], [1.15, 10.23, 2.16], [2.91, 9.04, 0.48], [1.82, 5.55, 7.94], [3.55, 3.0, 1.92], [3.95, 1.13, 10.67], [9.02, 0.84, 6.11], [6.33, 7.29, 6.5], [9.48, 3.96, 0.05]], "Si": [[4.56, 2.33, 0.85], [0.31, 10.6, 8.13], [0.32, 6.12, 1.75], [6.75, 9.13, 2.46], [7.17, 2.37, 2.26], [5.45, 5.96, 6.84], [2.11, 10.46, 3.49], [0.39, 3.65, 0.2]]}}, "density": {"method": "The volume that VASP's r²SCAN+rVV10 gave after the learned potential's quench.", "known_error": "It was 4% from the measured density (root mean square) in 45 oxide glasses and dense films.", "g_per_cm3": 6.23}, "thermal_conductivity": {"method": "Calculated by the harmonic theory of Allen and Feldman, in r²SCAN+rVV10 without spin, by our plane-wave PAW DFT code. That relaxed the cell's atoms again at its volume, to 0.003 eV/Å, and found its force constants by perturbation theory, at 500 eV and Γ. They were interpolated to 4×4×4 wavevectors, with the long-ranged forces of the Born charges. A mode's diffusivity sums its couplings to the others by the heat flux, and we gave that sum's delta function a Gaussian's standard deviation of 1.3 meV, which is four spacings of the lower half of the modes. The modes have Bose–Einstein statistics, and the structure is frozen at every temperature. Anharmonicity, the long free paths of sound waves, any electrons' heat and a film's interfaces are left out.", "known_error": "It usually reads low, and it failed its check on films. For about 55 bulk oxide glasses at room temperature, it gave a median 0.8 of the measured value, and 0.65 to 1.1 for eight in ten. About a quarter of those were measured as diffusivities, which we multiplied by our own heat capacities. For 19 oxide and nitride films the median was 0.8 too, but that range was 0.5 to 1.6, and it predicted the changes between one laboratory's films no better than assuming none. In–Zn and In–Ga–Zn oxides read 0.45 to 0.75, and no oxide of Hf or Zr could be checked. Other temperatures are nearly unchecked, and the cold values can be much lower still, as Si₃N₄'s was at 100 K.", "at_300_k_w_per_m_k": 0.722, "along_x_y_and_z_at_300_k_w_per_m_k": [0.681, 0.756, 0.729], "by_temperature_w_per_m_k": {"100 K": 0.326, "150 K": 0.466, "200 K": 0.575, "250 K": 0.659, "300 K": 0.722, "400 K": 0.805, "500 K": 0.855, "600 K": 0.885}}, "dielectric_response": {"method": "Perturbation theory in r²SCAN+rVV10 by our DFT code, on a shifted 2×2×2 mesh, with the ions' part from the harmonic modes at Γ. One soft mode can dominate that part in a cell.", "known_error": "These weren't themselves checked against measurements. In 356 oxide cells both constants were a median 2% above those of a method in VASP, whose static constant erred by about 25% against measured oxides. That one was 1.6 to 1.8 times too high for five of nine films with much La or Zr, and only 0.4 to 0.6 of the four highest measured constants, those of Nb₂O₅, SrTa₂O₆, LaLuO₃ and a bismuth borate.", "electronic_dielectric_constant": 3.42, "static_dielectric_constant": 11.5, "mean_born_charges_e": {"Al": 2.92, "Hf": 4.71, "O": -2.11, "Si": 3.47}}, "run_times": ["r²SCAN+rVV10 relaxation, perturbation theory with a field and Allen–Feldman sums in our DFT code (100 atoms): 584 s on 16 vCPUs (AMD EPYC)."]}